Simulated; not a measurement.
{"formula": "Rb2SnO2", "space_group": "P2_12_12_1", "property": "lattice thermal conductivity", "of": {"temperature_K": 600}, "method": {"name": "the phonons' Boltzmann equation with three-phonon, four-phonon and isotope scattering, and wave-like tunnelling between branches, on forces from r²SCAN", "program": "The DFT code, phono3py 4.13 and FourPhonon 1.3, with our own scripts for the force constants", "known_error": "In our tests near 300 K, some in PBEsol, crystals that were too anharmonic for this method or had imaginary modes came out at 0.3 to 4 times the measured value."}, "notes": ["An element's sites are numbered in the order in which the structure lists them.", "Wavevectors q are in the reciprocal axes of the conventional cell.", "The values leave out spin–orbit coupling.", "The remaining notes are on the crystal's structure and ground state.", "The gap in r²SCAN is typically 20 to 30% too narrow, by our tests."], "caution": "Some of these results are doubtful; see the notes after them.", "structure": {"cell": {"a": 5.776, "b": 7.503, "c": 11.277}, "sites": [["Rb", "4a", -0.0092, 0.107, 0.417], ["Rb", "4a", -0.0055, 0.6443, 0.7615], ["Sn", "4a", -0.0056, 0.6105, 0.4421], ["O", "4a", -0.0171, 0.4169, 0.564], ["O", "4a", 0.1527, 0.8028, 0.5475]], "relaxed_in": "r²SCAN", "starting_structure": "a measured one from the Crystallography Open Database"}, "values": {"conductivity_W_per_m_K": null}, "ground_state": {"method": "r²SCAN", "program": "dft", "energy_above_hull_meV_per_atom": 0, "magnetic_order": "none"}, "notes_on_the_results": {"notes": ["The conductivity isn't settled, since in displacements as large as thermal motion's at 600 K the cubic forces are 34.9% of the harmonic ones, and we trust force constants of the lattice at rest only up to 30%. The fitted force constants give no imaginary phonon.", "Its phonons' widths are on average 12.0% of their frequencies, where we trust this perturbation theory only up to 8%. The solution itself came to 0.50 W/(m K), as a mean over directions. That and the figures below may be far off, and count as no values. In our tests, crystals that were too anharmonic mostly came out at 0.4 to 0.9 times their measured conductivities, but CuI at 4 times. The force constants were fitted to the forces in 70 randomly displaced supercells, with Born charges found by perturbation theory with r²SCAN.", "By direction, the solution came to 0.56 W/(m K) along a, 0.59 along b and 0.37 along c.", "The heat capacity is 1.64 MJ/(m³ K). In displacements as large as classical thermal motion's, the cubic forces are 35% of the harmonic ones. The strongest bonds set that figure, which says little of a loosely held atom. Over all the modes, most of which carry little heat, the phonons' widths are on average 12.0% of their frequencies. Four-phonon collisions make 25% of the scattering of those that carry the heat.", "Half of the heat is carried by phonons below 28 cm⁻¹, and nine tenths below 290, in a spectrum that reaches 624 and whose widest gap runs from 386 to 491. Half is carried by free paths of over 5.0 nm, in modes that hold 0.88% of the heat capacity. Half is carried by phonons that are faster than 1.6 km/s, and half by those that live longer than 2.9 ps. These medians follow whichever modes still carry the heat, so more scattering can raise them.", "By frequency, in steps of 50 cm⁻¹ from zero, the shares of the heat are 70, 15, 2, 1, 1, 2, 3 and 1%, with 4% above 400. By branch, counted from the lowest at each wavevector, the first 6 carry 23, 25, 15, 2, 2 and 1%, and the other 54 together 32%.", "These are the 8 modes with the largest shares of the heat on this mesh of 315 wavevectors, each with its number of equivalent wavevectors, its frequency, speed and lifetime, and their joint share: branch 2 at q = (0, 1/7, 1/5), ×4, 16 cm⁻¹, 1.8 km/s, 13 ps, 2.8%; branch 2 at q = (1/9, 0, 0), ×2, 13 cm⁻¹, 2.0 km/s, 16 ps, 2.7%; branch 1 at q = (1/9, 1/7, 1/5), ×8, 19 cm⁻¹, 1.7 km/s, 7.9 ps, 2.7%; branch 3 at q = (1/9, 0, 0), ×2, 21 cm⁻¹, 3.1 km/s, 6.9 ps, 2.6%; branch 2 at q = (0, 1/7, 0), ×2, 12 cm⁻¹, 2.0 km/s, 18 ps, 2.6%; branch 2 at q = (1/9, 0, 1/5), ×4, 18 cm⁻¹, 2.0 km/s, 8.8 ps, 2.2%; branch 1 at q = (0, 1/7, 1/5), ×4, 15 cm⁻¹, 1.8 km/s, 11 ps, 2.1%; branch 3 at q = (1/9, 0, 1/5), ×4, 23 cm⁻¹, 2.6 km/s, 4.6 ps, 1.9%. The modes nearest Γ also stand for the longer waves that the mesh misses, so their shares, and those of the lowest frequencies, depend on the mesh. The four-phonon rates are sampled at random, so the lifetime and share of a mode that is scattered mostly that way can be far off.", "It would be 21% higher without four-phonon scattering, the same with one isotope of each element, and the same by relaxation times. Tunnelling between modes gives 48% of it, or 0.24 W/(m K), which is left out of the shares of the heat above. Our own correction for the longest sound waves, which phono3py's mesh samples poorly, gives 7% of the conductivity. In grains of 100 nm, whose walls scatter every phonon, it is 0.48 W/(m K), or 96% as much. That includes 0.24 W/(m K) of tunnelling, which was calculated again with the walls' scattering added to the modes' widths. Of the heat in those grains, tunnelling aside, half is carried below 30 cm⁻¹ and nine tenths below 300, and the lowest three branches carry 59%. With tunnelling, the conductivity within such a grain is 0.53 W/(m K) along a, 0.56 along b and 0.35 along c. Tunnelling isn't calculated again for the mean values without four-phonon scattering and with one isotope of each element, but is held at 0.24 W/(m K).", "By the fitted force constants, the lowest optical mode at Γ is 31 cm⁻¹, with 61% of its kinetic energy on Rb (48% on Rb2 and 13% on Rb1) and 30% on Sn; and the lowest mode of the waves that double the cell, at q = (0, 0, 1/2), is 21 cm⁻¹, moving the atoms mostly along a, with 52% of its kinetic energy on Rb (28% on Rb2 and 24% on Rb1), 38% on Sn and 10% on O. Under 40 cm⁻¹ the fit can be off by tens of cm⁻¹, and can hide a weak instability. A mode can be low because its atoms are heavy, so these shares needn't show which atom is held most loosely.", "At 600 K its phonons are strongly damped. Heat then also shifts their frequencies, which is left out, and can change the value by a third or more.", "A separate calculation of its harmonic spectrum, by frozen waves, found no imaginary mode at its own wavevectors."]}, "run_times": {"this_property": ["Drawing of randomly displaced supercells: 2 s on 4 vCPUs (AMD EPYC).", "r²SCAN single point, 70 runs: from 8 s (60 atoms, 3 k-points) to 38 s (100 atoms, 6 k-points) on 16 vCPUs, summing to 20 min.", "r²SCAN single point, 4 runs (60 atoms, 2 k-points): 24 to 25 s each on 4 vCPUs (AMD EPYC), summing to 98 s.", "r²SCAN DFPT permittivity and Born charges with their ground state (20 atoms, 36 k-points, further k-points of its own for the field's response): 25 s on 16 vCPUs (AMD EPYC).", "phono3py and FourPhonon, phonon Boltzmann transport with three-phonon scattering and randomly sampled four-phonon processes, after a fit of force constants to given forces (20 atoms, 315 three-phonon q-points): 4.8 min on 16 vCPUs (Intel Xeon).", "Together these used 6.7 vCPU-hours."]}}